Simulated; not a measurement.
{"formula": "Rb2LaCeTe4", "space_group": "P2/m", "property": "band gap", "method": {"name": "HSE06, without phonons or spin–orbit coupling", "program": "dft", "known_error": "We have no test on such magnets, and in our tests on 44 magnetic insulators of 3d metals HSE06 missed the measured gap by 0.7 eV on average."}, "notes": ["Whether the gap is direct is judged in the zone of the magnetic cell, which is twice as large as the crystal's primitive cell and folds its bands.", "Spin–orbit coupling, which is left out, splits a partly filled f shell, and may change this gap markedly.", "The remaining notes are on the crystal's structure and ground state.", "r²SCAN leaves the 4f electron of trivalent Ce at the Fermi level, which can make an insulator a metal. A partly filled 4f shell has several states in r²SCAN, and a calculation can end in one that is up to 0.1 eV per atom above the lowest.", "r²SCAN+rVV10 can choose the wrong magnetic order, or give one to a crystal that really has none."], "structure": {"cell": {"a": 8.127, "b": 4.692, "c": 8.837, "beta": 107.84}, "sites": [["Rb", "1a", 0, 0, 0], ["Rb", "1e", 0.5, 0.5, 0], ["La", "1f", 0, 0.5, 0.5], ["Ce", "1g", 0.5, 0, 0.5], ["Te", "2m", 0.2386, 0, 0.7096], ["Te", "2n", 0.2659, 0.5, 0.2915]], "relaxed_in": "r²SCAN+rVV10", "starting_structure": "a calculated one from the Alexandria database"}, "values": {"band_gap_eV": 2.25, "gap_type": "direct", "least_direct_gap_eV": 2.25, "band_gap_with_spin_orbit_eV": null}, "ground_state": {"method": "r²SCAN+rVV10", "program": "dft", "energy_above_hull_meV_per_atom": 0, "band_gap_eV": 1.06, "band_gap_with_spin_orbit_eV": 0.99, "magnetic_order": "antiferromagnetic"}, "notes_on_the_results": {"notes": ["HSE06 with spin–orbit coupling isn't set up here for magnets. The change that the coupling makes in r²SCAN+rVV10 would leave a gap of 2.18 eV, but what it does to this partly filled shell there needn't hold in HSE06."]}, "run_times": {"this_property": ["HSE06 single point with band energies (16 atoms, 12 k-points, bands at 8 k-points, spin-polarised): 12 min on 16 vCPUs (AMD EPYC)."]}}